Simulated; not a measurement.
{"formula": "SrMg2Au2Zn2", "space_group": "R-3m", "property": "Mössbauer parameters", "of": {"nucleus": "197Au"}, "method": {"name": "r²SCAN", "program": "dft", "known_error": "Those of linear gold(I) were 11 to 38% too small, and those of square-planar gold(III) up to 1.9 mm/s off, most of all where the measured one is near zero."}, "notes": ["Spin–orbit coupling is left out, which can move the gradients at and beside Au. In our tests it moved some heavy elements' by next to nothing, and Bi's in Bi₂Se₃ by over half.", "The line was fitted to shifts from −1.47 to +2.45 mm/s, so one outside that range may be further off."], "structure": {"cell": {"a": 4.529, "c": 25.516}, "sites": [["Sr", "3a", 0, 0, 0], ["Mg", "6c", 0, 0, 0.1338], ["Au", "6c", 0, 0, 0.2419], ["Zn", "6c", 0, 0, 0.4217]], "relaxed_in": "r²SCAN", "starting_structure": "a calculated one from the Alexandria database"}, "values": {"sites": {"Au": {"isomer_shift_mm_per_s": null, "quadrupole_splitting_mm_per_s": 2.54, "Vzz_1e21_V_per_m2": 24.0, "asymmetry": 0, "Vzz_axis": "along c (towards a neighbouring Mg)"}}}, "ground_state": {"method": "r²SCAN", "program": "dft", "energy_above_hull_meV_per_atom": 25, "magnetic_order": "none"}, "notes_on_the_results": {"notes": ["The parameters are for atoms at rest. Velocities are for the γ ray of 77.3 keV. The splitting has the sign of eQVzz, for the ground level's tabulated quadrupole moment Q of +547 mb (Stone, IAEA, INDC(NDS)-0833, 2021).", "At Au the isomer shift comes out as +5.14 mm/s.", "By Löwdin's projections in the DFT code, Au's d orbitals hold 9.77 electrons, and dxy + dx²−y² − (dxz + dyz)/2 − dz² is −0.02, with z along the axis of Vzz. These counts move charge from anions to cations, so they compare only between sites with like neighbours, and to about 0.03 electron. A positive imbalance makes Vzz more positive, but uneven p orbitals, which aren't counted, often outweigh it.", "The isomer shift is against a source in Pt, from the density at the nucleus by a straight line that is fitted to the measured shifts of 12 sites. It misses those by nearly a fifth of their range, so the shift isn't given as a value."]}, "run_times": {"this_property": ["r²SCAN single point with electric field gradients (7 atoms, 2,916 k-points): 2.5 min on 4 vCPUs (Intel Xeon).", "r²SCAN single point with electric field gradients on a coarser k-mesh as a check (7 atoms, 1,372 k-points): 68 s on 4 vCPUs (Intel Xeon).", "r²SCAN single point (7 atoms, 722 k-points): 25 s on 4 vCPUs (AMD EPYC).", "Together these used 16 vCPU-minutes."]}}